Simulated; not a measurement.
{"formula": "Cs2Ca2BiSb", "space_group": "P4mm", "property": "band gap under pressure", "method": {"name": "r²SCAN+rVV10, from cells of slightly less and more volume with the shape and atoms relaxed, at 0 K", "program": "dft", "known_error": "In our tests of r²SCAN on nine mostly stiff crystals without moments, the gap's dE/d ln V was on average 1.0 eV from the measured one and its dE/dP 7 meV per GPa, though a soft crystal's error per GPa can be many times that."}, "notes": ["The slopes leave out spin–orbit coupling, which can change them.", "The remaining notes are on the crystal's structure and ground state.", "Without spin–orbit coupling, the gap in r²SCAN+rVV10 of a compound of Pb, Bi or Po can be far wider than the real one, as it is in PbTe and Bi₂Te₃.", "With spin–orbit coupling a gap in r²SCAN+rVV10 is usually too narrow, so it needn't be nearer the real one than the gap without."], "structure": {"cell": {"a": 5.442, "c": 8.81}, "sites": [["Cs", "1a", 0, 0, 0], ["Cs", "1b", 0.5, 0.5, 0.2681], ["Ca", "2c", 0.5, 0, 0.6385], ["Bi", "1a", 0, 0, 0.4442], ["Sb", "1b", 0.5, 0.5, 0.8224]], "relaxed_in": "r²SCAN+rVV10", "starting_structure": "a calculated one from the Open Quantum Materials Database"}, "values": {"gap_slope_with_pressure_meV_per_GPa": 207, "gap_slope_with_log_volume_eV": -3.93, "least_direct_gap_slope_with_log_volume_eV": -3.63, "hydrostatic_bulk_modulus_GPa": 19.0}, "ground_state": {"method": "r²SCAN+rVV10", "program": "dft", "energy_above_hull_meV_per_atom": 1, "band_gap_eV": 1.85, "band_gap_with_spin_orbit_eV": 1.49, "magnetic_order": "none"}, "notes_on_the_results": {"notes": ["With 2% less and more volume (steps of 0.02 in ln V), and the shape and atoms relaxed, the pressure changes by +0.40 and −0.36 GPa, which is a bulk modulus of 19.0 GPa. Each 1% of volume changes a by 0.32% and c by 0.36%.", "The r²SCAN+rVV10 gap changes by +80 meV when squeezed and by −77 meV when stretched, so dE/d ln V is −3.93 eV and dE/dP is 207.2 meV per GPa.", "The least direct gap changes by +73 meV when squeezed and by −72 meV when stretched, so its dE/d ln V is −3.63 eV and its dE/dP is 191.0 meV per GPa."]}, "run_times": {"this_property": ["r²SCAN+rVV10 relaxation in a fixed cell, 5 runs (6 atoms, 150 k-points): from 19 s (1 step) to 61 s (4 steps) on 4 vCPUs (Intel Xeon), summing to 2.9 min.", "r²SCAN+rVV10 single point with band energies, 3 runs (6 atoms, 36 k-points): from 19 s (bands at 17 k-points) to 22 s (bands at 24 k-points) on 4 vCPUs (Intel Xeon), summing to 60 s.", "Together these used 15 vCPU-minutes."]}}